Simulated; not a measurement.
{"formula": "Ce2SiO4Se", "space_group": "Pbcm", "property": "refractive index and optical absorption", "method": {"name": "r²SCAN+U by independent particles, moved to HSE06's gap, without excitons, local fields, phonons or spin–orbit coupling", "program": "dft", "known_error": "We have no test on magnets, and in our tests on 54 other crystals with direct gaps over 1.2 eV, it missed the refractive index measured below the gap by 3% on average."}, "notes": ["Spin–orbit coupling, which is left out, splits a partly filled f shell, and may change the gap and this spectrum markedly.", "The onsets share the error of HSE06's gap. We have no test on such magnets, and in our tests on 44 magnetic insulators of 3d metals HSE06 missed the measured gap by 0.7 eV on average.", "The remaining notes are on the crystal's structure and ground state.", "In our tests on UO₂, CeO₂ and CeF₃, the gap in r²SCAN+U was about 1 to 3 eV too narrow (against the measured gaps in Chen and Kaltsoyannis, J. Phys. Chem. C 126, 11426, 2022; Lukens et al., Chemical Science, 2023; and Itoh et al., Journal of Luminescence, 2009).", "r²SCAN+U can choose the wrong magnetic order, or give one to a crystal that really has none."], "caution": "Some of these results are doubtful; see the notes after them.", "structure": {"cell": {"a": 6.251, "b": 7.281, "c": 11.154}, "sites": [["Ce", "4c", 0.106, 0.25, 0], ["Ce", "4d", 0.3741, 0.5357, 0.25], ["Si", "4c", 0.611, 0.25, 0], ["O", "8e", 0.2329, 0.5775, 0.0325], ["O", "8e", 0.4515, 0.2324, 0.6162], ["Se", "4d", 0.0797, 0.8956, 0.25]], "relaxed_in": "r²SCAN+U (U = 1 eV on Ce)", "starting_structure": "a measured one from the Crystallography Open Database"}, "values": {"refractive_index_at_long_wavelengths": 2.08, "electronic_permittivity": 4.33, "refractive_index_at_589_nm": 2.13, "refractive_index_at_589_nm_by_polarisation": {"along a": 2.16, "along b": 2.11, "along c": 2.12}, "birefringence_at_long_wavelengths": 0.05, "birefringence_at_589_nm": 0.048, "abbe_number": 28, "onset_of_direct_absorption_at_1_per_μm_eV": 3.64, "onset_above_band_gap_eV": 0.19, "onset_of_direct_absorption_at_10_per_μm_eV": 4.84, "direct_absorption_at_589_nm_per_μm": 0, "efficiency_of_an_ideal_solar_cell_0.5_μm_thick_by_direct_absorption_percent": 0.8}, "ground_state": {"method": "r²SCAN+U", "program": "dft", "energy_above_hull_meV_per_atom": 0, "magnetic_order": "ferromagnetic", "kind_of_order_is_decided_in_this_method": false}, "notes_on_the_results": {"notes": ["Every transition is moved up by 1.82 eV, which makes the least direct gap 3.54 eV, as in HSE06. The band gap in HSE06 is 3.45 eV, and without phonons nothing is absorbed between the two.", "The transition across r²SCAN+U's least direct gap, at Γ, is forbidden or nearly so: its Kane energy 2|p|²/m is under 0.01 eV. The first transition at that point whose mean Kane energy is 1 eV or more lies 1.46 eV higher.", "The polarisations' onsets lie close together: their spread, from where one reaches 1 per μm to where all do, is 0.03 eV.", "Up to 11 eV, the mean ε₂, smoothed, has a peak of 6.8 at 7.6 eV.", "The shift exceeds the gap that it corrects, so the strength of the absorption near the edge is uncertain. Where that absorption is strong, the index is uncertain too, even at long wavelengths. In a magnet one shift for all transitions is crude, and those within an ion's own shell, which colour many such crystals, are missing. Its magnetic order, with its orbitals, has less symmetry than the given structure, and so adds to any difference between polarisations. Domains, or warmth, would average that part out. r²SCAN+U misplaces the f levels of Ce, so the transitions from or to them are unreliable.", "The remaining notes are on the crystal's structure and ground state.", "The magnetic order is undecided, since the lowest states are too close to rank with confidence.", "An order of the f orbitals shifts atoms by up to 0.06 Å, which is averaged out in the structure that is given."]}, "run_times": {"this_property": ["HSE06 single point with band energies (32 atoms, 18 k-points, bands at 6 k-points, spin-polarised): 88 min on 16 vCPUs (AMD EPYC).", "r²SCAN+U single point with independent-particle optics, 2 runs (32 atoms, 72 k-points, spin-polarised): 9.3 min (1 k-point for the optics, 143 empty bands) and 2.0 h (200 empty bands) on 16 vCPUs (AMD EPYC).", "Together these used 57 vCPU-hours."]}}